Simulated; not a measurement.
{"formula": "LaVAs3", "space_group": "Pbcm", "property": "electric field gradients and quadrupole couplings", "method": {"name": "r²SCAN", "program": "dft", "known_error": "In our tests on 74 crystals, none a known magnet or with a U, 83 quadrupole couplings lay typically 10% from the measured ones, but small ones can be far off, and in four salts with nearly degenerate d orbitals Fe's Mössbauer splittings were mostly 1.6 to 3 times too large."}, "notes": ["The gradients are for atoms at rest. Vzz is the tensor's principal value of largest size. A coupling is the size of eQVzz/h, for the isotope's tabulated quadrupole moment Q (Stone, IAEA, INDC(NDS)-0833, 2021). A site's number counts its element's sites in the structure's order.", "The gradients are those of the magnetic state, whose order, uneven filling of the orbitals or slight distortion can give a site a gradient or an asymmetry that the structure's symmetry forbids. Where it makes a site's atoms differ, the largest is given. An NQR line leaves out the hyperfine field of that order, which would split it.", "The remaining notes are on the crystal's structure and ground state.", "r²SCAN can give a metal moments that are too large, or that the real one lacks, and can choose the wrong order."], "caution": "Some of these results are doubtful; see the notes after them.", "values": {"sites": {"La": {"Vzz_1e21_V_per_m2": -6.23, "asymmetry": 0.38, "isotope": "139La", "quadrupole_coupling_size_MHz": 31.0, "highest_NQR_line_MHz": 6.55}, "V": {"Vzz_1e21_V_per_m2": -1.87, "asymmetry": 0.01, "isotope": "51V", "quadrupole_coupling_size_MHz": 2.35, "highest_NQR_line_MHz": 0.503}, "As1": {"Vzz_1e21_V_per_m2": -30.1, "asymmetry": 0.01, "Vzz_axis": "along a", "isotope": "75As", "quadrupole_coupling_size_MHz": 226, "highest_NQR_line_MHz": 113}, "As2": {"Vzz_1e21_V_per_m2": 12.4, "asymmetry": 0.24, "Vzz_axis": "at 86° to its shortest bond (to V)", "isotope": "75As", "quadrupole_coupling_size_MHz": 93.0, "highest_NQR_line_MHz": 46.9}, "As3": {"Vzz_1e21_V_per_m2": 8.73, "asymmetry": 0.79, "Vzz_axis": "at 56° to its shortest bond (to V)", "isotope": "75As", "quadrupole_coupling_size_MHz": 65.6, "highest_NQR_line_MHz": 36.0}}}, "structure": {"cell": {"a": 12.844, "b": 5.754, "c": 5.682}, "sites": [["La", "4d", 0.1888, 0.0034, 0.25], ["V", "4c", 0.5789, 0.25, 0], ["As", "4c", 0.999, 0.25, 0], ["As", "4d", 0.2931, 0.5093, 0.25], ["As", "4d", 0.4289, 0.1092, 0.25]], "relaxed_in": "r²SCAN", "starting_structure": "a calculated one from the Alexandria database"}, "ground_state": {"method": "r²SCAN", "program": "dft", "energy_above_hull_meV_per_atom": 70, "magnetic_order": "antiferromagnetic"}, "notes_on_the_results": {"notes": ["By Löwdin's projections, As1's p orbital along the axis of Vzz holds 1.42 electrons, and the two across it 1.01 each on average; As2's p orbital along the axis of Vzz holds 1.14 electrons, and the two across it 1.31 each on average; As3's p orbital along the axis of Vzz holds 1.12 electrons, and the two across it 1.24 each on average. These counts move charge from anions to cations, so they compare only between sites with like neighbours, and to about 0.03 electron. In our tests such counts followed large changes of a gradient, but not always those of about 10%.", "At La and V, a coarser mesh of k-points may change the gradient by up to a quarter, or by 0.04 × 10²¹ V/m² where it is small.", "The remaining notes are on the crystal's structure and ground state.", "Against the structure on which the magnetic orders were first compared, the lowest one's relaxation strains the crystal by up to 3.7% and shifts atoms by up to 0.04 Å."]}, "run_times": {"this_property": ["r²SCAN single point with electric field gradients, 2 runs (20 atoms, spin-polarised): 4.0 min (210 k-points) and 9.2 min (486 k-points) on 16 vCPUs (Intel Xeon).", "r²SCAN single point (20 atoms, 256 k-points, spin-polarised): 5.9 min on 16 vCPUs (Intel Xeon).", "Together these used 5.1 vCPU-hours."]}}